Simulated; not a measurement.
{"formula": "Ba7Nb(BO3)6", "space_group": "R-3", "property": "refractive index and optical absorption", "method": {"name": "r²SCAN by independent particles, moved to HSE06's gap, without excitons, local fields, phonons or spin–orbit coupling", "program": "dft", "known_error": "We have no test on magnets, and in our tests on 54 other crystals with direct gaps over 1.2 eV, it missed the refractive index measured below the gap by 3% on average."}, "notes": ["The onsets share the error of HSE06's gap. In our one test on a magnet of a 4d or 5d metal HSE06's gap was about 2 eV wider than the measured one, and in 44 magnetic insulators of 3d metals it missed by 0.7 eV on average.", "Coordinates of k are in the reciprocal axes of the conventional cell.", "The remaining notes are on the crystal's structure and ground state.", "r²SCAN can choose the wrong magnetic order, or give one to a crystal that really has none."], "caution": "Some of these results are doubtful; see the notes after them.", "values": {"refractive_index_at_long_wavelengths": 1.76, "electronic_permittivity": 3.1, "refractive_index_at_589_nm": 1.79, "refractive_index_at_589_nm_by_polarisation": {"across c": 1.78, "along c": 1.79}, "birefringence_at_long_wavelengths": 0.011, "birefringence_at_589_nm": 0.011, "abbe_number": null, "onset_of_direct_absorption_at_1_per_μm_eV": 4.45, "onset_above_band_gap_eV": 2.25, "onset_of_direct_absorption_at_10_per_μm_eV": 6.06, "direct_absorption_at_589_nm_per_μm": 0, "efficiency_of_an_ideal_solar_cell_0.5_μm_thick_by_direct_absorption_percent": 0.3}, "structure": {"cell": {"a": 13.136, "c": 9.599}, "sites": [["Ba", "3a", 0, 0, 0], ["Ba", "18f", 0.0384, 0.4677, 0.3057], ["Nb", "3b", 0, 0, 0.5], ["B", "18f", 0.0582, 0.1936, 0.2513], ["O", "18f", -0.0043, 0.7468, 0.7949], ["O", "18f", 0.0377, 0.1502, 0.3899], ["O", "18f", 0.0417, 0.8656, 0.1717]], "relaxed_in": "r²SCAN", "starting_structure": "a guess, made by putting other elements into another crystal's structure, and relaxing or resizing it with learned potentials"}, "ground_state": {"method": "r²SCAN", "program": "dft", "energy_above_hull_meV_per_atom": 9, "magnetic_order": "ferromagnetic", "kind_of_order_is_decided_in_this_method": false}, "notes_on_the_results": {"notes": ["Every transition is moved up by 1.33 eV, which makes the least direct gap 2.20 eV, as in HSE06. That is also its band gap, to within 0.02 eV.", "The transition across r²SCAN's least direct gap, at the zone-boundary point k = (0.5, 0.5, 0), is forbidden or nearly so: its Kane energy 2|p|²/m is under 0.01 eV. No transition at that point up to 3.0 eV higher has a mean Kane energy of 1 eV.", "Direct absorption that is under 1 per μm, but can still matter in a thick piece, begins at the least direct gap of 2.20 eV.", "Some polarisation reaches 1 per μm at 4.43 eV, and at 4.57 eV all of them do, a spread of 0.14 eV. By axis, it is first reached at 4.43 eV across c and 4.57 eV along c.", "Up to 9 eV, the mean ε₂, smoothed, has peaks of 0.44 at 5.4 eV and 1.1 at 6.6 eV.", "The mean index rises by 0.0153 from 656 to 486 nm, for an Abbe number of 51.4, which doesn't count, since the crystal absorbs at or near those wavelengths.", "Sunlight (AM1.5G) offers 10.7 mA/cm² above the band gap of 2.19 eV, of which a film 500 nm thick on a mirror, with no reflection at its front, absorbs 0.2. With only the radiative loss of a perfect absorber with that gap, a film's efficiency would be 0.3%. That is as uncertain as the absorption near the edge.", "The shift exceeds the gap that it corrects, so the strength of the absorption near the edge is uncertain. Where that absorption is strong, the index is uncertain too, even at long wavelengths. In a magnet one shift for all transitions is crude, and those within an ion's own shell, which colour many such crystals, are missing.", "The remaining notes are on the crystal's structure and ground state.", "The magnetic order is undecided, since the lowest states are too close to rank with confidence. The spins lie 8.2 Å or more apart and hardly couple, so they would be paramagnetic at all but the lowest temperatures.", "Without a U, the gap in r²SCAN of a compound with moments on an open d shell can be several times too narrow."]}, "run_times": {"this_property": ["HSE06 single point with band energies (32 atoms, 3×3×3 k-mesh, bands at 4 k-points, spin-polarised): 1.7 min on 16 vCPUs (AMD EPYC).", "r²SCAN single point with independent-particle optics, 2 runs (32 atoms, 128 k-points, spin-polarised): 63 s (1 k-point for the optics, 82 empty bands) and 84 min (140 empty bands) on 16 vCPUs (AMD EPYC).", "Together these used 23 vCPU-hours."]}}